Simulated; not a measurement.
{"material": "amorphous Al₂Zr₂O₇ on 4H-SiC", "family": "amorphous insulators on GaN and silicon carbide", "design": {"channel": "4H-SiC", "host": "Al", "guest": "Zr", "share": 0.5, "nitrogen": 0}, "what": "one periodic stack of amorphous Al₂Zr₂O₇ and 4H-SiC(0001), with two interfaces", "formula": "Al18Zr18C120H24O75Si120", "method": "Quenched from the melt with the learned potential PET-MAD, and partly relaxed in r²SCAN with the channel's inner planes held. The barriers use this stack's line-up, HSE06 edges for the channel, and dielectric-dependent PBE0 edges for the vibrating glass. The channel is two mirrored halves, whose backs are capped with hydrogen and face each other across a gap.", "check_against_measurements": {"summary": "Barriers for holes were compared with 18 photoemission values from three groups, mostly of simple oxides on GaN. A change of insulator within one group's values was 0.63 eV off, against 1.03 eV for predicting no change, but among the metal oxides alone it was hardly better than predicting no change. Barriers for electrons failed the same check (1.6 eV off, no better than no change), and oxynitrides, the interface's own dipole and the other properties are unchecked.", "properties": {"barrier for holes": {"bar": "missed, with an error in a change of 0.63 eV, where 0.5 was allowed and predicting no change gives 1.03", "least_change_taken_as_resolved": "0.65 eV"}}, "failed": {"barrier for electrons": "an error in a change of 1.63 eV, against a bar of 0.50 and 1.60 for predicting no change"}}, "known_limit": "Against 12 measured cases on GaN and SiC, ten of this method's conduction edges were within about 0.8 eV, as often high as low. MgO's was about 3 eV too low, and that of an oxide of Al and Ti 1.5 eV too high. So a change in the barrier for electrons between insulators was no better than predicting none.", "caveats": ["By our own rule, a cell is partly crystallised if its cations' strongest Bragg peak is over half a perfect crystal's. Glassy ones have 0.15 to 0.4 of it, and some lie between.", "The hybrid's gaps of these glasses can miss those of real films by about 2 eV either way. Silica's is 9.9 eV against a measured 8.9 (Afanas'ev and Stesmans, 2000), and MgO's barriers on GaN are 2.3 eV for holes and 0.1 for electrons, against a measured 1.2 and 2.8 (Supardan and colleagues, 2019)."], "against_photoemission": "This very pair wasn't compared. In the check's Al₂O₃ on 4H-SiC, the insulator's conduction edge over the channel's valence edge is 0.82 eV below one group's measured value, and the barrier for holes is 0.71 eV above one group's measured value. In the check's Al₂Hf₂O₇ on 4H-SiC, the insulator's conduction edge over the channel's valence edge is 0.24 eV below one group's measured value, and the barrier for holes is 1.01 eV above one group's measured value. This design may miss by another amount.", "quench_ps": 13.8, "partly_crystallised": false, "strongest_bragg_peak_of_the_cations": 0.233, "barriers_ev": {"electrons": 0.382, "holes": 2.814}, "r2scan_gap_at_one_k_point_ev": 2.401, "largest_force_left_ev_angstrom": 0.443, "structure_from_learned_potential": {"lattice_angstrom": [[9.228, 5.328, 0.0], [-9.228, 5.328, 0.0], [0.0, 0.0, 43.458]], "sites_fractional": [["Si", 0.9971, 0.5041, 0.6324], ["Si", 0.1683, 0.8389, 0.6314], ["Si", 0.0064, 0.0094, 0.6312], ["Si", 0.1682, 0.3387, 0.6301], ["Si", 0.3362, 0.6703, 0.6322], ["Si", 0.3328, 0.1687, 0.6292], ["Si", 0.5031, 0.5028, 0.6289], ["Si", 0.6656, 0.8381, 0.6301], ["Si", 0.5027, 0.0038, 0.6306], ["Si", 0.6669, 0.3368, 0.6285], ["Si", 0.8358, 0.6717, 0.6299], ["Si", 0.834, 0.1758, 0.6324], ["C", 0.1676, 0.6695, 0.6181], ["C", 0.3349, 0.0028, 0.6162], ["C", 0.1697, 0.1733, 0.6151], ["C", 0.3365, 0.5051, 0.6165], ["C", 0.5001, 0.836, 0.6158], ["C", 0.4994, 0.3354, 0.6152], ["C", 0.6688, 0.6721, 0.616], ["C", 0.8347, 0.006, 0.6182], ["C", 0.6674, 0.1701, 0.6158], ["C", 0.8336, 0.5044, 0.6157], ["C", 0.0014, 0.838, 0.6163], ["C", 0.0007, 0.3389, 0.6169], ["Si", 0.1668, 0.667, 0.5736], ["Si", 0.3334, 0.0001, 0.5727], ["Si", 0.167, 0.1677, 0.5723], ["Si", 0.3337, 0.501, 0.5728], ["Si", 0.4997, 0.8335, 0.5726], ["Si", 0.4994, 0.3333, 0.572], ["Si", 0.6671, 0.6678, 0.5724], ["Si", 0.8336, 0.0013, 0.5735], ["Si", 0.6669, 0.1669, 0.5726], ["Si", 0.8339, 0.5009, 0.5725], ["Si", 0.0003, 0.8341, 0.5729], ["Si", 0.9997, 0.3343, 0.5732], ["C", 0.1667, 0.5, 0.5583], ["C", 0.3333, 0.8333, 0.5583], ["C", 0.1667, 1.0, 0.5583], ["C", 0.3333, 0.3333, 0.5583], ["C", 0.5, 0.6667, 0.5583], ["C", 0.5, 0.1667, 0.5583], ["C", 0.6667, 0.5, 0.5583], ["C", 0.8333, 0.8333, 0.5583], ["C", 0.6667, 1.0, 0.5583], ["C", 0.8333, 0.3333, 0.5583], ["C", 0.0, 0.6667, 0.5583], ["C", 0.0, 0.1667, 0.5583], ["Si", 0.1667, 0.5, 0.5147], ["Si", 0.3333, 0.8333, 0.5147], ["Si", 0.1667, 1.0, 0.5147], ["Si", 0.3333, 0.3333, 0.5147], ["Si", 0.5, 0.6667, 0.5147], ["Si", 0.5, 0.1667, 0.5147], ["Si", 0.6667, 0.5, 0.5147], ["Si", 0.8333, 0.8333, 0.5147], ["Si", 0.6667, 1.0, 0.5147], ["Si", 0.8333, 0.3333, 0.5147], ["Si", 0.0, 0.6667, 0.5147], ["Si", 0.0, 0.1667, 0.5147], ["C", 0.1667, 0.6667, 0.5002], ["C", 0.3333, 0.0, 0.5002], ["C", 0.1667, 0.1667, 0.5002], ["C", 0.3333, 0.5, 0.5002], ["C", 0.5, 0.8333, 0.5002], ["C", 0.5, 0.3333, 0.5002], ["C", 0.6667, 0.6667, 0.5002], ["C", 0.8333, 0.0, 0.5002], ["C", 0.6667, 0.1667, 0.5002], ["C", 0.8333, 0.5, 0.5002], ["C", 0.0, 0.8333, 0.5002], ["C", 0.0, 0.3333, 0.5002], ["Si", 0.1667, 0.6667, 0.4568], ["Si", 0.3333, 0.0, 0.4568], ["Si", 0.1667, 0.1667, 0.4568], ["Si", 0.3333, 0.5, 0.4568], ["Si", 0.5, 0.8333, 0.4568], ["Si", 0.5, 0.3333, 0.4568], ["Si", 0.6667, 0.6667, 0.4568], ["Si", 0.8333, 0.0, 0.4568], ["Si", 0.6667, 0.1667, 0.4568], ["Si", 0.8333, 0.5, 0.4568], ["Si", 0.0, 0.8333, 0.4568], ["Si", 0.0, 0.3333, 0.4568], ["C", 1.0, 0.5, 0.4424], ["C", 0.1667, 0.8333, 0.4424], ["C", 0.0, 0.0, 0.4424], ["C", 0.1667, 0.3333, 0.4424], ["C", 0.3333, 0.6667, 0.4424], ["C", 0.3333, 0.1667, 0.4424], ["C", 0.5, 0.5, 0.4424], ["C", 0.6667, 0.8333, 0.4424], ["C", 0.5, 1.0, 0.4424], ["C", 0.6667, 0.3333, 0.4424], ["C", 0.8333, 0.6667, 0.4424], ["C", 0.8333, 0.1667, 0.4424], ["Si", 1.0, 0.5, 0.3988], ["Si", 0.1667, 0.8333, 0.3988], ["Si", 0.0, 0.0, 0.3988], ["Si", 0.1667, 0.3333, 0.3988], ["Si", 0.3333, 0.6667, 0.3988], ["Si", 0.3333, 0.1667, 0.3988], ["Si", 0.5, 0.5, 0.3988], ["Si", 0.6667, 0.8333, 0.3988], ["Si", 0.5, 1.0, 0.3988], ["Si", 0.6667, 0.3333, 0.3988], ["Si", 0.8333, 0.6667, 0.3988], ["Si", 0.8333, 0.1667, 0.3988], ["C", 0.1667, 0.6667, 0.3843], ["C", 0.3333, 0.0, 0.3843], ["C", 0.1667, 0.1667, 0.3843], ["C", 0.3333, 0.5, 0.3843], ["C", 0.5, 0.8333, 0.3843], ["C", 0.5, 0.3333, 0.3843], ["C", 0.6667, 0.6667, 0.3843], ["C", 0.8333, 0.0, 0.3843], ["C", 0.6667, 0.1667, 0.3843], ["C", 0.8333, 0.5, 0.3843], ["C", 0.0, 0.8333, 0.3843], ["C", 0.0, 0.3333, 0.3843], ["H", 0.1667, 0.6667, 0.3597], ["H", 0.3333, 0.0, 0.3597], ["H", 0.1667, 0.1667, 0.3597], ["H", 0.3333, 0.5, 0.3597], ["H", 0.5, 0.8333, 0.3597], ["H", 0.5, 0.3333, 0.3597], ["H", 0.6667, 0.6667, 0.3597], ["H", 0.8333, 0.0, 0.3597], ["H", 0.6667, 0.1667, 0.3597], ["H", 0.8333, 0.5, 0.3597], ["H", 0.0, 0.8333, 0.3597], ["H", 0.0, 0.3333, 0.3597], ["Si", 0.9984, 0.5032, 0.0013], ["Si", 0.1629, 0.8299, 0.0013], ["Si", 0.9946, 0.9957, 0.9974], ["Si", 0.1682, 0.3338, 0.9999], ["Si", 0.3308, 0.6688, 0.9985], ["Si", 0.3323, 0.1677, 0.9985], ["Si", 0.5024, 0.5032, 0.9974], ["Si", 0.6677, 0.8333, 0.9976], ["Si", 0.5004, 0.0023, 0.9997], ["Si", 0.6657, 0.3324, 0.9998], ["Si", 0.8333, 0.6644, 0.0018], ["Si", 0.8326, 0.1656, 0.0], ["C", 0.1664, 0.6666, 0.0157], ["C", 0.3323, 0.0005, 0.0135], ["C", 0.1636, 0.1642, 0.0128], ["C", 0.335, 0.5021, 0.013], ["C", 0.5002, 0.8339, 0.0127], ["C", 0.4985, 0.335, 0.0132], ["C", 0.6652, 0.6668, 0.0137], ["C", 0.8322, 0.9986, 0.0138], ["C", 0.6657, 0.166, 0.015], ["C", 0.831, 0.4973, 0.0156], ["C", 0.9991, 0.8343, 0.0148], ["C", 0.0013, 0.3346, 0.0137], ["Si", 0.1668, 0.6666, 0.0584], ["Si", 0.3335, 0.0005, 0.0576], ["Si", 0.1657, 0.1658, 0.0572], ["Si", 0.334, 0.5006, 0.0572], ["Si", 0.5004, 0.8335, 0.0571], ["Si", 0.4997, 0.334, 0.0572], ["Si", 0.6657, 0.6665, 0.0574], ["Si", 0.833, 0.9993, 0.0573], ["Si", 0.6663, 0.1663, 0.058], ["Si", 0.8328, 0.4992, 0.0584], ["Si", 0.9998, 0.834, 0.058], ["Si", 0.0003, 0.3335, 0.0577], ["C", 0.1667, 0.5, 0.0723], ["C", 0.3333, 0.8333, 0.0723], ["C", 0.1667, 1.0, 0.0723], ["C", 0.3333, 0.3333, 0.0723], ["C", 0.5, 0.6667, 0.0723], ["C", 0.5, 0.1667, 0.0723], ["C", 0.6667, 0.5, 0.0723], ["C", 0.8333, 0.8333, 0.0723], ["C", 0.6667, 1.0, 0.0723], ["C", 0.8333, 0.3333, 0.0723], ["C", 0.0, 0.6667, 0.0723], ["C", 0.0, 0.1667, 0.0723], ["Si", 0.1667, 0.5, 0.1159], ["Si", 0.3333, 0.8333, 0.1159], ["Si", 0.1667, 1.0, 0.1159], ["Si", 0.3333, 0.3333, 0.1159], ["Si", 0.5, 0.6667, 0.1159], ["Si", 0.5, 0.1667, 0.1159], ["Si", 0.6667, 0.5, 0.1159], ["Si", 0.8333, 0.8333, 0.1159], ["Si", 0.6667, 1.0, 0.1159], ["Si", 0.8333, 0.3333, 0.1159], ["Si", 0.0, 0.6667, 0.1159], ["Si", 0.0, 0.1667, 0.1159], ["C", 0.1667, 0.6667, 0.1304], ["C", 0.3333, 0.0, 0.1304], ["C", 0.1667, 0.1667, 0.1304], ["C", 0.3333, 0.5, 0.1304], ["C", 0.5, 0.8333, 0.1304], ["C", 0.5, 0.3333, 0.1304], ["C", 0.6667, 0.6667, 0.1304], ["C", 0.8333, 0.0, 0.1304], ["C", 0.6667, 0.1667, 0.1304], ["C", 0.8333, 0.5, 0.1304], ["C", 0.0, 0.8333, 0.1304], ["C", 0.0, 0.3333, 0.1304], ["Si", 0.1667, 0.6667, 0.1738], ["Si", 0.3333, 0.0, 0.1738], ["Si", 0.1667, 0.1667, 0.1738], ["Si", 0.3333, 0.5, 0.1738], ["Si", 0.5, 0.8333, 0.1738], ["Si", 0.5, 0.3333, 0.1738], ["Si", 0.6667, 0.6667, 0.1738], ["Si", 0.8333, 0.0, 0.1738], ["Si", 0.6667, 0.1667, 0.1738], ["Si", 0.8333, 0.5, 0.1738], ["Si", 0.0, 0.8333, 0.1738], ["Si", 0.0, 0.3333, 0.1738], ["C", 1.0, 0.5, 0.1882], ["C", 0.1667, 0.8333, 0.1882], ["C", 0.0, 0.0, 0.1882], ["C", 0.1667, 0.3333, 0.1882], ["C", 0.3333, 0.6667, 0.1882], ["C", 0.3333, 0.1667, 0.1882], ["C", 0.5, 0.5, 0.1882], ["C", 0.6667, 0.8333, 0.1882], ["C", 0.5, 1.0, 0.1882], ["C", 0.6667, 0.3333, 0.1882], ["C", 0.8333, 0.6667, 0.1882], ["C", 0.8333, 0.1667, 0.1882], ["Si", 1.0, 0.5, 0.2317], ["Si", 0.1667, 0.8333, 0.2317], ["Si", 0.0, 0.0, 0.2317], ["Si", 0.1667, 0.3333, 0.2317], ["Si", 0.3333, 0.6667, 0.2317], ["Si", 0.3333, 0.1667, 0.2317], ["Si", 0.5, 0.5, 0.2317], ["Si", 0.6667, 0.8333, 0.2317], ["Si", 0.5, 1.0, 0.2317], ["Si", 0.6667, 0.3333, 0.2317], ["Si", 0.8333, 0.6667, 0.2317], ["Si", 0.8333, 0.1667, 0.2317], ["C", 0.1667, 0.6667, 0.2463], ["C", 0.3333, 0.0, 0.2463], ["C", 0.1667, 0.1667, 0.2463], ["C", 0.3333, 0.5, 0.2463], ["C", 0.5, 0.8333, 0.2463], ["C", 0.5, 0.3333, 0.2463], ["C", 0.6667, 0.6667, 0.2463], ["C", 0.8333, 0.0, 0.2463], ["C", 0.6667, 0.1667, 0.2463], ["C", 0.8333, 0.5, 0.2463], ["C", 0.0, 0.8333, 0.2463], ["C", 0.0, 0.3333, 0.2463], ["H", 0.1667, 0.6667, 0.2709], ["H", 0.3333, 0.0, 0.2709], ["H", 0.1667, 0.1667, 0.2709], ["H", 0.3333, 0.5, 0.2709], ["H", 0.5, 0.8333, 0.2709], ["H", 0.5, 0.3333, 0.2709], ["H", 0.6667, 0.6667, 0.2709], ["H", 0.8333, 0.0, 0.2709], ["H", 0.6667, 0.1667, 0.2709], ["H", 0.8333, 0.5, 0.2709], ["H", 0.0, 0.8333, 0.2709], ["H", 0.0, 0.3333, 0.2709], ["Zr", 0.3585, 0.9936, 0.8048], ["Al", 0.7043, 0.8136, 0.8697], ["O", 0.7558, 0.1361, 0.7354], ["O", 0.5399, 0.5174, 0.8419], ["O", 0.6752, 0.828, 0.9597], ["O", 0.2215, 0.6219, 0.8454], ["O", 0.5444, 0.6753, 0.789], ["O", 0.3552, 0.6795, 0.6701], ["O", 0.9772, 0.9814, 0.9597], ["O", 0.3553, 0.2277, 0.8542], ["O", 0.6844, 0.3669, 0.8575], ["Al", 0.5253, 0.3787, 0.8651], ["O", 0.2816, 0.3913, 0.8069], ["Zr", 0.4184, 0.23, 0.7518], ["O", 0.2157, 0.8708, 0.7697], ["O", 0.5411, 0.1036, 0.8322], ["Al", 0.0995, 0.7079, 0.8438], ["O", 0.8515, 0.4792, 0.9128], ["O", 0.7432, 0.3978, 0.7896], ["O", 0.0903, 0.019, 0.8379], ["O", 0.5032, 0.5051, 0.9585], ["O", 0.1288, 0.5661, 0.7826], ["Zr", 0.9627, 0.6751, 0.9287], ["O", 0.2502, 0.889, 0.8449], ["O", 0.9388, 0.7084, 0.7511], ["O", 0.3049, 0.1526, 0.7944], ["O", 0.4894, 0.8729, 0.7278], ["Al", 0.859, 0.4841, 0.8735], ["O", 0.0216, 0.8711, 0.7115], ["O", 0.5153, 0.4082, 0.905], ["Al", 0.5906, 0.0064, 0.7568], ["O", 0.5042, 0.0159, 0.9608], ["O", 0.4472, 0.8614, 0.7901], ["O", 0.0051, 0.3429, 0.9038], ["O", 0.798, 0.7229, 0.9156], ["O", 0.1765, 0.3535, 0.6674], ["O", 0.8881, 0.4659, 0.7283], ["O", 0.0701, 0.2619, 0.7349], ["Zr", 0.1364, 0.4871, 0.935], ["Zr", 0.2298, 0.4084, 0.7102], ["Al", 0.6096, 0.8409, 0.8097], ["O", 0.8247, 0.6724, 0.6685], ["O", 0.0941, 0.2602, 0.8452], ["Zr", 0.9941, 0.6698, 0.7032], ["O", 0.1651, 0.8535, 0.6688], ["Al", 0.9526, 0.8773, 0.815], ["O", 0.3801, 0.3535, 0.7146], ["O", 0.6448, 0.817, 0.6692], ["O", 0.5592, 0.8388, 0.8501], ["O", 0.6972, 0.1565, 0.9078], ["Al", 0.0818, 0.9088, 0.7507], ["Zr", 0.9566, 0.1718, 0.8817], ["O", 0.9425, 0.4479, 0.8396], ["Zr", 0.7676, 0.2892, 0.7029], ["Al", 0.8261, 0.8874, 0.9356], ["O", 0.4025, 0.0578, 0.8973], ["Al", 0.6709, 0.6734, 0.6845], ["O", 0.2374, 0.0755, 0.7295], ["O", 0.4653, 0.8573, 0.9037], ["O", 0.975, 0.5103, 0.6696], ["O", 0.1576, 0.8173, 0.9638], ["Zr", 0.7461, 0.2673, 0.8218], ["O", 0.1758, 0.6893, 0.7191], ["O", 0.6528, 0.3358, 0.6662], ["Al", 0.6108, 0.5862, 0.9237], ["O", 0.9322, 0.2738, 0.7944], ["Zr", 0.573, 0.0373, 0.8759], ["O", 0.5684, 0.6779, 0.8935], ["Zr", 0.2948, 0.7285, 0.7556], ["O", 0.1558, 0.1631, 0.9013], ["O", 0.9902, 0.7262, 0.8123], ["O", 0.3288, 0.1765, 0.9606], ["O", 0.1978, 0.6706, 0.9091], ["O", 0.7882, 0.1402, 0.853], ["Al", 0.5258, 0.5968, 0.7508], ["O", 0.5124, 0.1128, 0.7686], ["O", 0.5266, 0.5021, 0.6673], ["O", 0.3378, 0.1695, 0.6678], ["O", 0.3551, 0.5781, 0.7397], ["O", 0.0041, 0.5176, 0.9635], ["Zr", 0.3717, 0.6654, 0.8827], ["O", 0.6636, 0.3184, 0.9627], ["Al", 0.4741, 0.4993, 0.8058], ["Zr", 0.1181, 0.4335, 0.8199], ["O", 0.7827, 0.8385, 0.8314], ["O", 0.9736, 0.6732, 0.8725], ["O", 0.0382, 0.0339, 0.6673], ["O", 0.8223, 0.1644, 0.9627], ["O", 0.6512, 0.6698, 0.7227], ["Zr", 0.9151, 0.129, 0.7636], ["O", 0.3163, 0.6719, 0.961], ["O", 0.8197, 0.958, 0.8968], ["O", 0.986, 0.9736, 0.777], ["O", 0.5042, 0.438, 0.7699], ["O", 0.1812, 0.3441, 0.9611], ["Zr", 0.3181, 0.8807, 0.931], ["O", 0.1351, 0.8802, 0.911], ["O", 0.3, 0.4831, 0.9075], ["O", 0.8279, 0.1979, 0.6693], ["O", 0.5692, 0.2709, 0.7175], ["Al", 0.1647, 0.0104, 0.6896], ["Zr", 0.2129, 0.0256, 0.8781], ["Al", 0.2241, 0.2108, 0.826], ["O", 0.8385, 0.6566, 0.9651], ["Al", 0.6793, 0.1781, 0.9464], ["O", 0.7122, 0.9846, 0.7831], ["Zr", 0.317, 0.3092, 0.9297], ["Al", 0.4925, 0.8422, 0.6876], ["O", 0.511, 0.9932, 0.6679], ["Zr", 0.9297, 0.5586, 0.7766], ["Al", 0.4923, 0.3249, 0.6866]]}, "structure_after_r2scan": {"lattice_angstrom": [[9.228, 5.328, 0.0], [-9.228, 5.328, 0.0], [0.0, 0.0, 43.458]], "sites_fractional": [["Si", 0.997, 0.5007, 0.6311], ["Si", 0.1663, 0.8326, 0.6313], ["Si", 0.0038, 0.0029, 0.6321], ["Si", 0.1664, 0.3341, 0.6307], ["Si", 0.3332, 0.666, 0.6316], ["Si", 0.3298, 0.1621, 0.6297], ["Si", 0.499, 0.4957, 0.6294], ["Si", 0.6634, 0.8317, 0.6307], ["Si", 0.5026, 0.9998, 0.6314], ["Si", 0.6651, 0.332, 0.6294], ["Si", 0.8323, 0.6656, 0.6302], ["Si", 0.833, 0.1702, 0.6322], ["C", 0.1665, 0.6659, 0.6171], ["C", 0.3341, 0.998, 0.6166], ["C", 0.1668, 0.168, 0.6158], ["C", 0.3342, 0.5002, 0.6167], ["C", 0.4995, 0.8328, 0.6161], ["C", 0.4973, 0.33, 0.6156], ["C", 0.6654, 0.6662, 0.6164], ["C", 0.8328, 0.0003, 0.6187], ["C", 0.6665, 0.1664, 0.6162], ["C", 0.8308, 0.4995, 0.6158], ["C", 0.999, 0.8328, 0.6167], ["C", 0.9997, 0.3343, 0.6169], ["Si", 0.1667, 0.6666, 0.5732], ["Si", 0.3335, 0.9993, 0.5729], ["Si", 0.1666, 0.1669, 0.5727], ["Si", 0.3334, 0.5001, 0.5729], ["Si", 0.4998, 0.8333, 0.5728], ["Si", 0.4991, 0.3324, 0.5723], ["Si", 0.6664, 0.6668, 0.5726], ["Si", 0.8332, 0.0002, 0.5736], ["Si", 0.6666, 0.1664, 0.5728], ["Si", 0.8331, 0.5, 0.5726], ["Si", 0.9998, 0.8331, 0.5731], ["Si", 0.9997, 0.3334, 0.5732], ["C", 0.1667, 0.5, 0.5583], ["C", 0.3333, 0.8333, 0.5583], ["C", 0.1667, 1.0, 0.5583], ["C", 0.3333, 0.3333, 0.5583], ["C", 0.5, 0.6667, 0.5583], ["C", 0.5, 0.1667, 0.5583], ["C", 0.6667, 0.5, 0.5583], ["C", 0.8333, 0.8333, 0.5583], ["C", 0.6667, 1.0, 0.5583], ["C", 0.8333, 0.3333, 0.5583], ["C", 0.0, 0.6667, 0.5583], ["C", 0.0, 0.1667, 0.5583], ["Si", 0.1667, 0.5, 0.5147], ["Si", 0.3333, 0.8333, 0.5147], ["Si", 0.1667, 1.0, 0.5147], ["Si", 0.3333, 0.3333, 0.5147], ["Si", 0.5, 0.6667, 0.5147], ["Si", 0.5, 0.1667, 0.5147], ["Si", 0.6667, 0.5, 0.5147], ["Si", 0.8333, 0.8333, 0.5147], ["Si", 0.6667, 1.0, 0.5147], ["Si", 0.8333, 0.3333, 0.5147], ["Si", 0.0, 0.6667, 0.5147], ["Si", 0.0, 0.1667, 0.5147], ["C", 0.1667, 0.6667, 0.5002], ["C", 0.3333, 0.0, 0.5002], ["C", 0.1667, 0.1667, 0.5002], ["C", 0.3333, 0.5, 0.5002], ["C", 0.5, 0.8333, 0.5002], ["C", 0.5, 0.3333, 0.5002], ["C", 0.6667, 0.6667, 0.5002], ["C", 0.8333, 0.0, 0.5002], ["C", 0.6667, 0.1667, 0.5002], ["C", 0.8333, 0.5, 0.5002], ["C", 0.0, 0.8333, 0.5002], ["C", 0.0, 0.3333, 0.5002], ["Si", 0.1667, 0.6667, 0.4568], ["Si", 0.3333, 0.0, 0.4568], ["Si", 0.1667, 0.1667, 0.4568], ["Si", 0.3333, 0.5, 0.4568], ["Si", 0.5, 0.8333, 0.4568], ["Si", 0.5, 0.3333, 0.4568], ["Si", 0.6667, 0.6667, 0.4568], ["Si", 0.8333, 0.0, 0.4568], ["Si", 0.6667, 0.1667, 0.4568], ["Si", 0.8333, 0.5, 0.4568], ["Si", 0.0, 0.8333, 0.4568], ["Si", 0.0, 0.3333, 0.4568], ["C", 1.0, 0.5, 0.4424], ["C", 0.1667, 0.8333, 0.4424], ["C", 0.0, 0.0, 0.4424], ["C", 0.1667, 0.3333, 0.4424], ["C", 0.3333, 0.6667, 0.4424], ["C", 0.3333, 0.1667, 0.4424], ["C", 0.5, 0.5, 0.4424], ["C", 0.6667, 0.8333, 0.4424], ["C", 0.5, 1.0, 0.4424], ["C", 0.6667, 0.3333, 0.4424], ["C", 0.8333, 0.6667, 0.4424], ["C", 0.8333, 0.1667, 0.4424], ["Si", 1.0, 0.5, 0.3988], ["Si", 0.1667, 0.8333, 0.3988], ["Si", 0.0, 0.0, 0.3988], ["Si", 0.1667, 0.3333, 0.3988], ["Si", 0.3333, 0.6667, 0.3988], ["Si", 0.3333, 0.1667, 0.3988], ["Si", 0.5, 0.5, 0.3988], ["Si", 0.6667, 0.8333, 0.3988], ["Si", 0.5, 1.0, 0.3988], ["Si", 0.6667, 0.3333, 0.3988], ["Si", 0.8333, 0.6667, 0.3988], ["Si", 0.8333, 0.1667, 0.3988], ["C", 0.1667, 0.6667, 0.3843], ["C", 0.3333, 0.0, 0.3843], ["C", 0.1667, 0.1667, 0.3843], ["C", 0.3333, 0.5, 0.3843], ["C", 0.5, 0.8333, 0.3843], ["C", 0.5, 0.3333, 0.3843], ["C", 0.6667, 0.6667, 0.3843], ["C", 0.8333, 0.0, 0.3843], ["C", 0.6667, 0.1667, 0.3843], ["C", 0.8333, 0.5, 0.3843], ["C", 0.0, 0.8333, 0.3843], ["C", 0.0, 0.3333, 0.3843], ["H", 0.1667, 0.6667, 0.3597], ["H", 0.3333, 0.0, 0.3597], ["H", 0.1667, 0.1667, 0.3597], ["H", 0.3333, 0.5, 0.3597], ["H", 0.5, 0.8333, 0.3597], ["H", 0.5, 0.3333, 0.3597], ["H", 0.6667, 0.6667, 0.3597], ["H", 0.8333, 0.0, 0.3597], ["H", 0.6667, 0.1667, 0.3597], ["H", 0.8333, 0.5, 0.3597], ["H", 0.0, 0.8333, 0.3597], ["H", 0.0, 0.3333, 0.3597], ["Si", 0.0012, 0.5037, 0.0008], ["Si", 0.1653, 0.8316, 0.0021], ["Si", 0.9969, 0.9977, 0.9979], ["Si", 0.1669, 0.3316, 0.0004], ["Si", 0.334, 0.6707, 0.9996], ["Si", 0.3318, 0.1647, 0.0001], ["Si", 0.5007, 0.4982, 0.9974], ["Si", 0.6683, 0.8324, 0.998], ["Si", 0.5007, 0.0, 0.0005], ["Si", 0.6648, 0.3311, 0.999], ["Si", 0.8379, 0.6707, 1.0], ["Si", 0.8357, 0.17, 1.0], ["C", 0.1671, 0.6663, 0.0157], ["C", 0.3341, 0.9999, 0.0146], ["C", 0.1645, 0.1643, 0.0138], ["C", 0.335, 0.5012, 0.0126], ["C", 0.5028, 0.8341, 0.0138], ["C", 0.4994, 0.333, 0.0135], ["C", 0.6668, 0.665, 0.0131], ["C", 0.8332, 0.0011, 0.0134], ["C", 0.667, 0.1667, 0.0146], ["C", 0.8321, 0.5003, 0.0135], ["C", 0.0008, 0.8355, 0.015], ["C", 0.0024, 0.3359, 0.0142], ["Si", 0.1667, 0.6663, 0.0584], ["Si", 0.3336, 0.0001, 0.058], ["Si", 0.1656, 0.1655, 0.0576], ["Si", 0.334, 0.5004, 0.0571], ["Si", 0.5011, 0.8336, 0.0575], ["Si", 0.5001, 0.3336, 0.0573], ["Si", 0.6663, 0.6659, 0.0571], ["Si", 0.833, 1.0, 0.0572], ["Si", 0.6665, 0.1663, 0.0579], ["Si", 0.8327, 0.5001, 0.0575], ["Si", 0.9998, 0.834, 0.058], ["Si", 0.0005, 0.3338, 0.0579], ["C", 0.1667, 0.5, 0.0723], ["C", 0.3333, 0.8333, 0.0723], ["C", 0.1667, 1.0, 0.0723], ["C", 0.3333, 0.3333, 0.0723], ["C", 0.5, 0.6667, 0.0723], ["C", 0.5, 0.1667, 0.0723], ["C", 0.6667, 0.5, 0.0723], ["C", 0.8333, 0.8333, 0.0723], ["C", 0.6667, 1.0, 0.0723], ["C", 0.8333, 0.3333, 0.0723], ["C", 0.0, 0.6667, 0.0723], ["C", 0.0, 0.1667, 0.0723], ["Si", 0.1667, 0.5, 0.1159], ["Si", 0.3333, 0.8333, 0.1159], ["Si", 0.1667, 1.0, 0.1159], ["Si", 0.3333, 0.3333, 0.1159], ["Si", 0.5, 0.6667, 0.1159], ["Si", 0.5, 0.1667, 0.1159], ["Si", 0.6667, 0.5, 0.1159], ["Si", 0.8333, 0.8333, 0.1159], ["Si", 0.6667, 1.0, 0.1159], ["Si", 0.8333, 0.3333, 0.1159], ["Si", 0.0, 0.6667, 0.1159], ["Si", 0.0, 0.1667, 0.1159], ["C", 0.1667, 0.6667, 0.1304], ["C", 0.3333, 0.0, 0.1304], ["C", 0.1667, 0.1667, 0.1304], ["C", 0.3333, 0.5, 0.1304], ["C", 0.5, 0.8333, 0.1304], ["C", 0.5, 0.3333, 0.1304], ["C", 0.6667, 0.6667, 0.1304], ["C", 0.8333, 0.0, 0.1304], ["C", 0.6667, 0.1667, 0.1304], ["C", 0.8333, 0.5, 0.1304], ["C", 0.0, 0.8333, 0.1304], ["C", 0.0, 0.3333, 0.1304], ["Si", 0.1667, 0.6667, 0.1738], ["Si", 0.3333, 0.0, 0.1738], ["Si", 0.1667, 0.1667, 0.1738], ["Si", 0.3333, 0.5, 0.1738], ["Si", 0.5, 0.8333, 0.1738], ["Si", 0.5, 0.3333, 0.1738], ["Si", 0.6667, 0.6667, 0.1738], ["Si", 0.8333, 0.0, 0.1738], ["Si", 0.6667, 0.1667, 0.1738], ["Si", 0.8333, 0.5, 0.1738], ["Si", 0.0, 0.8333, 0.1738], ["Si", 0.0, 0.3333, 0.1738], ["C", 1.0, 0.5, 0.1882], ["C", 0.1667, 0.8333, 0.1882], ["C", 0.0, 0.0, 0.1882], ["C", 0.1667, 0.3333, 0.1882], ["C", 0.3333, 0.6667, 0.1882], ["C", 0.3333, 0.1667, 0.1882], ["C", 0.5, 0.5, 0.1882], ["C", 0.6667, 0.8333, 0.1882], ["C", 0.5, 1.0, 0.1882], ["C", 0.6667, 0.3333, 0.1882], ["C", 0.8333, 0.6667, 0.1882], ["C", 0.8333, 0.1667, 0.1882], ["Si", 1.0, 0.5, 0.2317], ["Si", 0.1667, 0.8333, 0.2317], ["Si", 0.0, 0.0, 0.2317], ["Si", 0.1667, 0.3333, 0.2317], ["Si", 0.3333, 0.6667, 0.2317], ["Si", 0.3333, 0.1667, 0.2317], ["Si", 0.5, 0.5, 0.2317], ["Si", 0.6667, 0.8333, 0.2317], ["Si", 0.5, 1.0, 0.2317], ["Si", 0.6667, 0.3333, 0.2317], ["Si", 0.8333, 0.6667, 0.2317], ["Si", 0.8333, 0.1667, 0.2317], ["C", 0.1667, 0.6667, 0.2463], ["C", 0.3333, 0.0, 0.2463], ["C", 0.1667, 0.1667, 0.2463], ["C", 0.3333, 0.5, 0.2463], ["C", 0.5, 0.8333, 0.2463], ["C", 0.5, 0.3333, 0.2463], ["C", 0.6667, 0.6667, 0.2463], ["C", 0.8333, 0.0, 0.2463], ["C", 0.6667, 0.1667, 0.2463], ["C", 0.8333, 0.5, 0.2463], ["C", 0.0, 0.8333, 0.2463], ["C", 0.0, 0.3333, 0.2463], ["H", 0.1667, 0.6667, 0.2709], ["H", 0.3333, 0.0, 0.2709], ["H", 0.1667, 0.1667, 0.2709], ["H", 0.3333, 0.5, 0.2709], ["H", 0.5, 0.8333, 0.2709], ["H", 0.5, 0.3333, 0.2709], ["H", 0.6667, 0.6667, 0.2709], ["H", 0.8333, 0.0, 0.2709], ["H", 0.6667, 0.1667, 0.2709], ["H", 0.8333, 0.5, 0.2709], ["H", 0.0, 0.8333, 0.2709], ["H", 0.0, 0.3333, 0.2709], ["Zr", 0.3437, 0.9523, 0.8048], ["Al", 0.6788, 0.734, 0.8721], ["O", 0.7334, 0.0874, 0.7361], ["O", 0.5544, 0.477, 0.8439], ["O", 0.6796, 0.8238, 0.9606], ["O", 0.196, 0.5704, 0.8462], ["O", 0.5433, 0.6394, 0.7908], ["O", 0.3484, 0.6761, 0.6692], ["O", 0.98, 0.9824, 0.9603], ["O", 0.3463, 0.1776, 0.8529], ["O", 0.6679, 0.3, 0.8603], ["Al", 0.5138, 0.3233, 0.8658], ["O", 0.2879, 0.3636, 0.8116], ["Zr", 0.403, 0.1929, 0.7523], ["O", 0.1931, 0.8303, 0.7701], ["O", 0.5257, 0.0479, 0.8325], ["Al", 0.0817, 0.6595, 0.8436], ["O", 0.8779, 0.4106, 0.9127], ["O", 0.7381, 0.3512, 0.7924], ["O", 0.0713, 0.9694, 0.8401], ["O", 0.495, 0.4842, 0.9591], ["O", 0.1094, 0.5223, 0.7826], ["Zr", 0.9526, 0.6261, 0.9253], ["O", 0.2322, 0.8386, 0.8441], ["O", 0.915, 0.6657, 0.7509], ["O", 0.2853, 0.1103, 0.7941], ["O", 0.4706, 0.8379, 0.7276], ["Al", 0.846, 0.4136, 0.8734], ["O", 0.0072, 0.8378, 0.7119], ["O", 0.4772, 0.3435, 0.9054], ["Al", 0.5676, 0.9603, 0.7588], ["O", 0.5042, 0.0076, 0.9617], ["O", 0.4226, 0.8222, 0.7876], ["O", 0.9694, 0.2256, 0.9033], ["O", 0.7631, 0.6194, 0.9114], ["O", 0.1735, 0.3441, 0.6682], ["O", 0.8635, 0.4201, 0.7268], ["O", 0.0571, 0.2186, 0.736], ["Zr", 0.0556, 0.3942, 0.9309], ["Zr", 0.2145, 0.3718, 0.712], ["Al", 0.6228, 0.8002, 0.8135], ["O", 0.8151, 0.6593, 0.6688], ["O", 0.0775, 0.2051, 0.8414], ["Zr", 0.9721, 0.6341, 0.7024], ["O", 0.1637, 0.8412, 0.6689], ["Al", 0.9416, 0.8294, 0.8156], ["O", 0.3736, 0.3297, 0.7165], ["O", 0.6394, 0.8052, 0.6701], ["O", 0.5459, 0.7783, 0.8514], ["O", 0.6725, 0.1107, 0.909], ["Al", 0.063, 0.8672, 0.7509], ["Zr", 0.9422, 0.0773, 0.8763], ["O", 0.9243, 0.3691, 0.8419], ["Zr", 0.7367, 0.2383, 0.7037], ["Al", 0.8289, 0.8365, 0.9409], ["O", 0.3901, 0.0092, 0.8981], ["Al", 0.6605, 0.6577, 0.6853], ["O", 0.2217, 0.043, 0.7299], ["O", 0.4458, 0.8062, 0.9036], ["O", 0.9797, 0.508, 0.6679], ["O", 0.1648, 0.8231, 0.9647], ["Zr", 0.7342, 0.2031, 0.821], ["O", 0.1494, 0.6471, 0.7197], ["O", 0.6487, 0.3255, 0.6675], ["Al", 0.5803, 0.519, 0.9228], ["O", 0.922, 0.2241, 0.7932], ["Zr", 0.5609, 0.9855, 0.8769], ["O", 0.5322, 0.6159, 0.8964], ["Zr", 0.2744, 0.6895, 0.7549], ["O", 0.1428, 0.1034, 0.9004], ["O", 0.9716, 0.6749, 0.8128], ["O", 0.3211, 0.1624, 0.9625], ["O", 0.1704, 0.6104, 0.9123], ["O", 0.7679, 0.0684, 0.8531], ["Al", 0.5113, 0.5578, 0.7521], ["O", 0.4986, 0.0777, 0.7693], ["O", 0.5173, 0.488, 0.6682], ["O", 0.3315, 0.1577, 0.6681], ["O", 0.3375, 0.5377, 0.7427], ["O", 0.0033, 0.5135, 0.9628], ["Zr", 0.3379, 0.6098, 0.8852], ["O", 0.6602, 0.3141, 0.9615], ["Al", 0.4799, 0.4652, 0.8085], ["Zr", 0.1069, 0.3867, 0.8189], ["O", 0.7737, 0.79, 0.8332], ["O", 0.9517, 0.6037, 0.8725], ["O", 0.0304, 0.0177, 0.6686], ["O", 0.8362, 0.1914, 0.9624], ["O", 0.6351, 0.6415, 0.7237], ["Zr", 0.8953, 0.0789, 0.7625], ["O", 0.3344, 0.6923, 0.9626], ["O", 0.8118, 0.876, 0.8982], ["O", 0.9666, 0.9262, 0.7781], ["O", 0.4967, 0.401, 0.7714], ["O", 0.1619, 0.3227, 0.9619], ["Zr", 0.3124, 0.8344, 0.9347], ["O", 0.1142, 0.821, 0.9094], ["O", 0.2486, 0.4189, 0.9069], ["O", 0.8274, 0.1861, 0.6696], ["O", 0.5465, 0.2308, 0.7171], ["Al", 0.1505, 0.9832, 0.6902], ["Zr", 0.2086, 0.975, 0.8784], ["Al", 0.2156, 0.169, 0.8262], ["O", 0.8547, 0.6925, 0.9618], ["Al", 0.6715, 0.167, 0.9458], ["O", 0.694, 0.9494, 0.7868], ["Zr", 0.2773, 0.2587, 0.9295], ["Al", 0.4866, 0.8303, 0.6872], ["O", 0.5176, 0.9914, 0.6692], ["Zr", 0.9119, 0.5124, 0.7746], ["Al", 0.4842, 0.3068, 0.687]]}, "definitions": "The barrier for holes is the channel's valence edge less the insulator's, and that for electrons is the insulator's conduction edge less the channel's. By our own rule, the glass's valence edge passes over one filled level for every 20 anions, which in oxides usually puts it 0.2 to 0.7 eV under the highest, and with nitrogen can put it further. Its conduction edge passes over up to as many empty levels that are spread over fewer than ten atoms.", "run_times": ["r²SCAN and HSE06 on the channel's crystal (8 atoms): 8 s on 16 vCPUs (Intel Xeon).", "melt, quench and vibrations of the glass with PET-MAD, 6 runs (110 atoms): 1,083 to 4,447 s each on 4 vCPUs (AMD EPYC, Intel Xeon).", "r²SCAN relaxation of the glass in the DFT code, 6 runs (110 atoms): 102 to 348 s each on 16 vCPUs (AMD EPYC, Intel Xeon).", "levels of the glass in the DFT code, once with HSE06 and twice with dielectric-dependent PBE0, 6 runs (110 atoms): 188 to 1,112 s each on 16 vCPUs (AMD EPYC, Intel Xeon).", "melt and quench of the insulator on the channel with PET-MAD, 10 runs (279 atoms): 1,060 to 5,962 s each on 16 vCPUs (AMD EPYC, Intel Xeon).", "r²SCAN relaxation of the stack in the DFT code, 10 runs (375 atoms): 129 to 354 s each on 16 vCPUs (AMD EPYC, Intel Xeon)."]}